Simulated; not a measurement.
{"property": "binding energies and charge levels of a defect pair", "host": "monoclinic ZrO₂", "formula": "ZrO2", "space_group": "P2_1/c", "defect": "Ge on a site of Zr next to a vacancy of Zr", "symbol": "Ge_Zr–v_Zr", "method": "The defects' values and the gaps are calculated by DFT, and not measured. The main ones are the hybrid HSE06's, with PBE0's and r²SCAN's beside them where those were obtained. The program is the DFT code, a plane-wave PAW code, at 420 eV, with one mean-value k-point in each supercell. In every functional the cell is held at r²SCAN's lattice, and the host's sites and the distances between them are r²SCAN's. At each charge r²SCAN relaxed many starts in the small cell (sites, bonds made or broken, spins and random moves), and the best of those in the main cell. HSE06 then relaxed the best few at the charges that might be stable, with further starts where a carrier might settle on one atom. PBE0, whose gap is wider, relaxed HSE06's lowest states again. Charged cells have Kumagai and Oba's correction (Phys. Rev. B 89, 195205), by our own code, with the static permittivity. Band edges are the perfect crystal's in the same functional, a hybrid's from a coarse mesh plus r²SCAN's change to a fine one, and they aren't shifted to the measured gap. As a check of the size, r²SCAN's lowest structures were relaxed again in the large cell. There is no spin–orbit coupling, dispersion term or vibrational energy. Each run's spin is collinear and fixed. Open shells with no net spin were tried only on dangling bonds in a covalent crystal, or where some moments had turned over by themselves. Holes on separate anions were mostly tried only with parallel spins, so their net spin is undecided.", "known_error": "Against 60 measured levels of pairs, most of them in Si and none a deep one in an oxide, this method's HSE06 missed by 0.09 eV on average and by at most 0.42, so close levels or spins may be in the wrong order, and 14 of the 60 came out metastable or at or beyond a band's edge. Against 18 measured binding energies HSE06 missed by 0.21 eV on average and by at most 0.74, nearly always binding too strongly. Other functionals' values weren't checked against measurements. Levels in wide-gap oxides and nitrides are probably less sure, since they move with the share of exact exchange. The large cell moved about 95% of r²SCAN's levels and bindings by 0.09 eV or less, though it tends to move a layered host's further. Searching 61 defects again, with three times the random moves, found a lower state in HSE06 for 5 of them, by 0.2 to 0.5 eV, and at 7 of 183 stable charges.", "definitions": "The two parts are nearest neighbours of their kinds of site, and an interstitial lies beside its partner or on an atom beside it. A binding energy is the separate parts' energy less the pair's, so it's positive where they attract. At a fixed charge the parts share it in the cheapest way that their counted states allow, which may leave a hole (h⁺) or an electron (e⁻) to the crystal. At a given Fermi level each has its own stable charge, and electrons come and go at that level. A neutral defect is the lowest of its neutral state and its charged ones with their carriers given to the crystal, at the band's edge or self-trapped. Each charge has the lowest sites, shape and spin that were found for it, so a level may join states on unlike sites. Levels are thermodynamic. Stable charges, structures and unlabelled values are HSE06's. A level at or just beyond an edge is of a localised state, and may lie inside the real gap, above all where HSE06's is too narrow. Another functional's values are for the same charges, from its own valence band, and may lie outside its own gap. They're left out where no such state was obtained in it, or its lowest isn't counted. A state isn't counted if a carrier has over 30% of its weight spread on the far half of the atoms, so shallow, hydrogen-like levels are missing, and such a donor or acceptor shows as charged across the gap. Nor is one in which the host breaks down at an extreme charge, by joining its anions with more holes than the parts bring or by further atoms leaving their sites, though most that have a milder charge's shape do count, as do most pairs with v_O at +2. Such states weren't searched in full. A state's energy is its cell's less the perfect cell's, with its electrons exchanged at the valence band's top and no reservoir for its atoms. Its nearest atoms are in Å from its middle. An atom's moment is the spin in its share of the cell, which can be a neighbour's dangling bond's. A small v is a vacancy.", "notes_with_values_in_HSE06_unless_they_name_another_method": ["Some of these results are doubtful; see the notes after them."], "band_gap_eV": {"HSE06": 5.21, "PBE0": 5.97, "r2SCAN": 4.16}, "binding_energies": {"at_fixed_charge": [{"reaction": "Ge_Zr(0) + v_Zr(0) → Ge_Zr–v_Zr(0)", "binding_eV": {"HSE06": 0.75, "PBE0": 0.75, "r2SCAN": 0.68, "r2SCAN_in_the_large_cell": 0.66}}, {"reaction": "Ge_Zr(0) + v_Zr(-2) → Ge_Zr–v_Zr(-2)", "binding_eV": {"HSE06": 0.97, "PBE0": 0.98, "r2SCAN": 0.9, "r2SCAN_in_the_large_cell": 0.87}}, {"reaction": "Ge_Zr(0) + v_Zr(-4) → Ge_Zr–v_Zr(-4)", "binding_eV": {"HSE06": 0.58, "PBE0": 0.58, "r2SCAN": 0.53, "r2SCAN_in_the_large_cell": 0.44}}, {"reaction": "Ge_Zr(-2) + v_Zr(-4) → Ge_Zr–v_Zr(-6)", "binding_eV": {"HSE06": -0.72, "PBE0": -0.72, "r2SCAN": -0.65}}], "by_fermi_level_in_HSE06": [{"fermi_level": "the host's own trapped hole's", "reaction": "Ge_Zr(+1) + v_Zr(0) + e⁻ → Ge_Zr–v_Zr(0)", "doubt": "Undecided, since in HSE06 it would move by +0.3 eV with the rearranged states that aren't counted.", "binding_eV": {"HSE06": 0.34}}, {"fermi_level": "mid-gap", "reaction": "Ge_Zr(0) + v_Zr(-4) → Ge_Zr–v_Zr(-4)", "binding_eV": {"HSE06": 0.58}}, {"fermi_level": "the conduction band's bottom", "reaction": "Ge_Zr(-2) + v_Zr(-4) → Ge_Zr–v_Zr(-6)", "binding_eV": {"HSE06": -0.72}}], "between_neutral_defects_in_HSE06": {"binding_eV": {"HSE06": 0.75}, "with_their_carriers_in_the_crystal": []}, "further_apart_in_r2SCAN": {"charge": -4, "about": "Some pairings beyond nearest neighbours, on the nearest pair's kinds of site, each relaxed once at its spin, with no search. A negative energy means that it's bound more strongly.", "pairings": [{"sites_apart_Å": 4.56, "energy_above_the_nearest_pair_eV": {"r2SCAN": 0.62}}]}}, "stable_charges_in_HSE06": [0, -2, -4, -6], "charge_transition_levels": [{"transition": "(0/-2)", "above_valence_band_eV": {"HSE06": 1.9, "PBE0": 2.28, "r2SCAN": 1.11, "r2SCAN_in_the_large_cell": 1.11}, "below_conduction_band_in_HSE06_eV": 3.31}, {"transition": "(-2/-4)", "above_valence_band_eV": {"HSE06": 2.2, "PBE0": 2.59, "r2SCAN": 1.41, "r2SCAN_in_the_large_cell": 1.42}, "below_conduction_band_in_HSE06_eV": 3.01}, {"transition": "(-4/-6)", "above_valence_band_eV": {"HSE06": 4.36, "PBE0": 4.74, "r2SCAN": 3.63}, "below_conduction_band_in_HSE06_eV": 0.85}], "levels_of_metastable_charges_between": [{"transition": "(0/-1)", "above_valence_band_eV": {"HSE06": 2.04, "r2SCAN": 1.21}, "below_conduction_band_in_HSE06_eV": 3.17}, {"transition": "(-1/-2)", "above_valence_band_eV": {"HSE06": 1.76, "r2SCAN": 1.01}, "below_conduction_band_in_HSE06_eV": 3.45}, {"transition": "(-2/-3)", "above_valence_band_eV": {"HSE06": 2.35, "r2SCAN": 1.41}, "below_conduction_band_in_HSE06_eV": 2.86}, {"transition": "(-3/-4)", "above_valence_band_eV": {"HSE06": 2.05, "r2SCAN": 1.4}, "below_conduction_band_in_HSE06_eV": 3.16}, {"transition": "(-4/-5)", "above_valence_band_eV": {"HSE06": 4.36, "PBE0": 4.75, "r2SCAN": 3.61, "r2SCAN_in_the_large_cell": 3.6}, "below_conduction_band_in_HSE06_eV": 0.85}, {"transition": "(-5/-6)", "above_valence_band_eV": {"HSE06": 4.36, "PBE0": 4.74, "r2SCAN": 3.64}, "below_conduction_band_in_HSE06_eV": 0.85}], "parts_alone": {"Ge_Zr": {"stable_charges_in_HSE06": [1, 0, -2], "charge_transition_levels": [{"transition": "(+1/0)", "above_valence_band_eV": {"HSE06": 0.58, "PBE0": 0.96, "r2SCAN": 0.04, "r2SCAN_in_the_large_cell": 0.03}, "below_conduction_band_in_HSE06_eV": 4.63}, {"transition": "(0/-2)", "above_valence_band_eV": {"HSE06": 3.71, "PBE0": 4.09, "r2SCAN": 3.04, "r2SCAN_in_the_large_cell": 3.05}, "below_conduction_band_in_HSE06_eV": 1.5}], "levels_of_metastable_charges_between": [{"transition": "(0/-1)", "above_valence_band_eV": {"HSE06": 3.96, "PBE0": 4.35, "r2SCAN": 3.24, "r2SCAN_in_the_large_cell": 3.25}, "below_conduction_band_in_HSE06_eV": 1.25}, {"transition": "(-1/-2)", "above_valence_band_eV": {"HSE06": 3.46, "PBE0": 3.84, "r2SCAN": 2.84, "r2SCAN_in_the_large_cell": 2.84}, "below_conduction_band_in_HSE06_eV": 1.75}]}, "v_Zr": {"stable_charges_in_HSE06": [0, -1, -4], "charge_transition_levels": [{"transition": "(0/-1)", "above_valence_band_eV": {"HSE06": 1.96, "PBE0": 2.34, "r2SCAN": 1.13, "r2SCAN_in_the_large_cell": 1.1}, "below_conduction_band_in_HSE06_eV": 3.24}, {"transition": "(-1/-4)", "above_valence_band_eV": {"HSE06": 2.02, "PBE0": 2.41, "r2SCAN": 1.25, "r2SCAN_in_the_large_cell": 1.24}, "below_conduction_band_in_HSE06_eV": 3.19}], "levels_of_metastable_charges_between": [{"transition": "(-1/-2)", "above_valence_band_eV": {"HSE06": 2.06, "PBE0": 2.45, "r2SCAN": 1.31, "r2SCAN_in_the_large_cell": 1.33}, "below_conduction_band_in_HSE06_eV": 3.15}, {"transition": "(-2/-3)", "above_valence_band_eV": {"HSE06": 2.27, "PBE0": 2.65, "r2SCAN": 1.39, "r2SCAN_in_the_large_cell": 1.36}, "below_conduction_band_in_HSE06_eV": 2.93}, {"transition": "(-3/-4)", "above_valence_band_eV": {"HSE06": 1.73, "PBE0": 2.12, "r2SCAN": 1.05, "r2SCAN_in_the_large_cell": 1.04}, "below_conduction_band_in_HSE06_eV": 3.48}]}}, "states": [{"method": "HSE06", "charge": 0, "stable_for_fermi_levels_eV": [0.0, 1.9], "net_spin_μB": 0, "structure": "One O lies between the sites, with 2 O at 1.41 to 1.42 Å. One Ge lies on a 7-fold site of Zr, with 5 O at 1.79 to 2.04 Å. A 3-fold site of O is empty, 1.55 Å from the O and 2.37 Å from the Ge. A 7-fold site of Zr is empty, 1.11 Å from the O and 3.54 Å from the Ge. The two empty sites are 2.07 Å apart. Those two atoms are 2.81 Å apart.", "energy_eV": {"HSE06": 4097.304}, "of_which_Kumagai_Oba_correction_eV": 0, "nearest_atoms": ["O 0.27 -0.63 0.54", "Ge -1.17 0.21 -1.72", "O 0.06 -1.82 1.25", "O 0.13 -0.93 -0.85", "O 0.03 1.46 -2.19", "O -2.18 1.03 -0.45", "O -1.81 -1.19 -2.72", "O -2.29 1.21 -3.11", "Zr -1.64 2.38 1.24", "O 2.96 -1.56 -0.43", "O 2.10 1.28 2.28", "O 2.54 -1.51 2.51", "O 2.56 1.36 -0.56", "O -0.79 1.51 2.94", "O -2.46 -1.65 -0.14", "O 0.14 3.30 1.40"], "next_state_found": {"method": "HSE06", "higher_by_eV": {"HSE06": 0.29}, "net_spin_μB": 0, "structure": "One O lies between the sites, with 2 O at 1.40 to 1.42 Å and 1 Zr at 2.61 Å. One Ge lies 0.34 Å from a 7-fold site of Zr, with 5 O at 1.80 to 1.95 Å. A 3-fold site of O is empty, 1.72 Å from the O and 2.33 Å from the Ge. A 7-fold site of Zr is empty, 1.02 Å from the O and 4.17 Å from the Ge. The two empty sites are 2.07 Å apart. Those two atoms are 3.99 Å apart."}}, {"method": "HSE06", "charge": -1, "stable_for_fermi_levels_eV": null, "net_spin_μB": 1, "structure": "One O lies between the sites, with 1 O at 1.30 Å and 2 Zr at 2.38 to 2.69 Å. One Ge lies on a 7-fold site of Zr, with 5 O at 1.80 to 2.29 Å. A 7-fold site of Zr is empty, 1.96 Å from the O and 3.58 Å from the Ge. A 3-fold site of O is empty, 1.25 Å from the O and 2.34 Å from the Ge. The two empty sites are 2.05 Å apart. Those two atoms are 3.43 Å apart. Its largest moments, in μB, are 0.53 on O and 0.42 on O.", "energy_eV": {"HSE06": 4099.346}, "of_which_Kumagai_Oba_correction_eV": 0.409}, {"method": "HSE06", "charge": -2, "stable_for_fermi_levels_eV": [1.9, 2.2], "net_spin_μB": 0, "structure": "One O lies between the sites, with 1 O at 1.44 Å, 1 Ge at 1.90 Å and 2 Zr at 2.25 to 2.80 Å. One Ge lies 0.50 Å from a 7-fold site of Zr, with 5 O at 1.77 to 1.92 Å. A 7-fold site of Zr is empty, 3.27 Å from the O and 4.22 Å from the Ge. A 3-fold site of O is empty, 1.22 Å from the O and 2.44 Å from the Ge. The two empty sites are 2.07 Å apart. Those two atoms are 1.90 Å apart.", "energy_eV": {"HSE06": 4101.107}, "of_which_Kumagai_Oba_correction_eV": 0.929, "nearest_atoms": ["O 1.01 0.09 0.43", "Ge 0.98 1.64 -0.68", "O 2.22 0.05 1.21", "O -0.66 2.31 -0.69", "O 2.08 2.74 -1.65", "O 0.39 0.62 -2.14", "O 1.73 2.56 0.83", "O -0.64 -3.02 -0.77", "Zr 0.51 -1.10 2.27", "O -1.09 -2.08 2.04", "O -2.61 0.21 -1.56", "O -3.63 -2.66 1.14", "O -3.10 0.29 1.27", "O -3.15 -2.58 -1.80", "O 2.80 0.03 -1.52", "O 1.72 -2.54 0.97", "O -0.56 0.54 2.87", "Zr 3.30 -1.45 -0.10"], "next_state_found": {"method": "HSE06", "higher_by_eV": {"HSE06": 0.21}, "net_spin_μB": 0, "structure": "One O lies between the sites, with 1 O at 1.42 Å and 2 Zr at 2.23 to 2.30 Å. One Ge lies on a 7-fold site of Zr, with 5 O at 1.79 to 2.29 Å. A 7-fold site of Zr is empty, 2.19 Å from the O and 3.58 Å from the Ge. A 3-fold site of O is empty, 1.50 Å from the O and 2.34 Å from the Ge. The two empty sites are 2.05 Å apart. Those two atoms are 3.65 Å apart."}}, {"method": "HSE06", "charge": -3, "stable_for_fermi_levels_eV": null, "net_spin_μB": 1, "structure": "One Ge lies 0.37 Å from a 7-fold site of Zr, with 6 O at 1.84 to 2.09 Å. A 7-fold site of Zr is empty, 4.15 Å from the Ge. Its largest moments, in μB, are 0.63 on O and 0.37 on O.", "energy_eV": {"HSE06": 4103.452}, "of_which_Kumagai_Oba_correction_eV": 1.669}, {"method": "HSE06", "charge": -4, "stable_for_fermi_levels_eV": [2.2, 4.36], "net_spin_μB": 0, "structure": "One Ge lies 0.30 Å from a 7-fold site of Zr, with 6 O at 1.78 to 2.08 Å. A 7-fold site of Zr is empty, 4.04 Å from the Ge.", "energy_eV": {"HSE06": 4105.505}, "of_which_Kumagai_Oba_correction_eV": 2.542, "nearest_atoms": ["Ge 1.42 1.40 -0.32", "O 0.72 0.07 0.62", "O -0.14 2.40 -0.47", "O 0.78 0.66 -2.00", "O 2.19 2.45 1.15", "O 2.51 2.76 -1.33", "O 3.00 0.22 -0.99", "O -0.21 -3.03 -0.45", "O -0.59 -2.11 2.32", "O -2.19 0.23 -1.25", "O -3.20 -2.63 1.46", "O -2.68 0.31 1.62", "O -2.71 -2.58 -1.48"], "next_state_found": {"method": "HSE06", "higher_by_eV": {"HSE06": 0.11}, "net_spin_μB": 0, "structure": "One Ge lies 0.54 Å from a 7-fold site of Zr, with 4 O at 1.71 to 1.87 Å. A 7-fold site of Zr is empty, 2.96 Å from the Ge."}}, {"method": "HSE06", "charge": -5, "stable_for_fermi_levels_eV": null, "net_spin_μB": 1, "structure": "One Ge lies 0.70 Å from a 7-fold site of Zr, with 3 O at 1.75 to 1.84 Å. A 7-fold site of Zr is empty, 2.72 Å from the Ge. Its largest moments, in μB, are 0.52 on Ge and 0.10 on O.", "energy_eV": {"HSE06": 4109.862}, "of_which_Kumagai_Oba_correction_eV": 3.519}, {"method": "HSE06", "charge": -6, "stable_for_fermi_levels_eV": [4.36, 5.21], "net_spin_μB": 0, "structure": "One Ge lies 0.80 Å from a 7-fold site of Zr, with 3 O at 1.86 to 1.96 Å. A 7-fold site of Zr is empty, 2.65 Å from the Ge. Of the host's other atoms, these have drawn together: Zr–O from 3.61 to 2.54 Å.", "energy_eV": {"HSE06": 4114.221}, "of_which_Kumagai_Oba_correction_eV": 4.631, "nearest_atoms": ["Ge 0.86 -0.21 0.98", "O 0.78 -1.17 -0.61", "O -0.89 0.49 1.31", "O 0.39 -1.84 1.97", "O 0.36 1.86 -1.69", "O -1.64 -1.41 -2.56", "O -2.15 1.39 -2.76", "O -2.15 -1.61 0.29", "O -2.81 1.58 0.17", "O 2.43 1.40 2.82", "O 2.94 1.51 -0.10", "O 3.42 -1.46 0.10"], "next_state_found": {"method": "HSE06", "higher_by_eV": {"HSE06": 0.19}, "net_spin_μB": 0, "structure": "One Ge lies 0.46 Å from a 7-fold site of Zr, with 3 O at 1.83 to 2.06 Å. A 7-fold site of Zr is empty, 3.63 Å from the Ge."}}, {"method": "HSE06", "charge": -7, "stable_for_fermi_levels_eV": null, "net_spin_μB": 1, "structure": "One Zr lies between the sites, with 6 O at 1.94 to 2.47 Å. One Ge lies 0.71 Å from a 7-fold site of Zr, with 3 O at 1.87 to 2.00 Å. A 7-fold site of Zr is empty, 1.50 Å from the Zr and 2.75 Å from the Ge. A 7-fold site of Zr is empty, 2.61 Å from the Zr and 5.52 Å from the Ge. The two empty sites are 3.44 Å apart. Those two atoms are 3.48 Å apart. Of the host's other atoms, these have drawn together: O–Zr from 3.61 to 2.68 Å. Its largest moments, in μB, are 0.30 on Zr and 0.28 on Zr.", "energy_eV": {"HSE06": 4120.816}, "of_which_Kumagai_Oba_correction_eV": 5.7}], "search": {"charges_tried": [-8, -7, -6, -5, -4, -3, -2, -1, 0, 1, 2], "r2SCAN_relaxations_in_the_small_cell": 682, "r2SCAN_relaxations_in_the_main_cell": 82, "HSE06_relaxations": 56}, "host_crystal": {"lattice": "relaxed in r²SCAN", "primitive_cell_Å": ["5.1540 0.0000 -0.0098", "0.0000 5.2256 0.0000", "-0.8618 0.0000 5.2606"], "atoms_Å": ["Zr 0.9036 0.2201 1.5249", "Zr 3.3885 5.0055 3.7259", "Zr 3.8195 2.8328 1.0956", "Zr 0.4727 2.3927 4.1552", "O -0.1904 3.8812 2.7459", "O 4.4826 1.3444 2.5049", "O 4.0516 1.2684 5.1352", "O 0.2405 3.9572 0.1156", "O 1.6574 0.8734 3.4432", "O 2.6348 4.3522 1.8076", "O 2.2039 3.4861 4.4379", "O 2.0883 1.7394 0.8129"], "static_permittivity_in_r2SCAN_xx_yy_zz": [22.5, 21.0, 16.8], "supercells": {"small": {"atoms": 72, "nearest_image_Å": 9.6}, "main": {"atoms": 144, "nearest_image_Å": 12.5, "matrix": [[-1, -2, -1], [1, -2, 1], [-2, 1, 1]], "k_point": [0.23, -0.23, 0.208]}, "large": {"atoms": 288, "nearest_image_Å": 16}}}, "notes_on_the_results": {"notes_with_values_in_HSE06_unless_they_name_another_method": ["Ge_Zr–v_Zr(0) has more of the host's atoms off their sites than at -4, so its further carriers may be held by the rearranged host as much as by the defect.", "Ge_Zr–v_Zr(-2) has more of the host's atoms off their sites than at -4, so its further carriers may be held by the rearranged host as much as by the defect.", "Ge_Zr–v_Zr(-4) has a charge correction of 2.5 eV, so its energy is less sure.", "Ge_Zr–v_Zr(-6) has a charge correction of 4.6 eV, so its energy is less sure.", "Ge_Zr–v_Zr(-6) fits a point charge poorly, so its correction may be off by 0.2 eV, by a rough estimate.", "Ge_Zr–v_Zr(+1) has a state in which atoms of the host have joined or left their sites to take the further holes, which isn't counted. It would lie under the less positive charges for a Fermi level below 1.35 eV.", "v_Zr(0) has more of the host's atoms off their sites than at -4, so its further carriers may be held by the rearranged host as much as by the defect.", "v_Zr(-1) has more of the host's atoms off their sites than at -4, so its further carriers may be held by the rearranged host as much as by the defect.", "v_Zr(-2) has more of the host's atoms off their sites than at -4, so its further carriers may be held by the rearranged host as much as by the defect.", "In r²SCAN, at some Fermi levels, the atoms of v_Zr are lower as another defect of charge +1, which isn't counted. There: One O lies 0.83 Å from a 7-fold site of Zr, with 2 O at 1.31 to 1.40 Å. A 3-fold site of O is empty, 1.84 Å from the O. Its largest moments, in μB, are 0.40 on O, 0.39 on O and 0.10 on O.", "v_Zr(+1) has a state in which atoms of the host have joined or left their sites to take the further holes, which isn't counted. It would lie under the less positive charges for a Fermi level below 0.80 eV.", "v_Zr(+2) has a state in which atoms of the host have joined or left their sites to take the further holes, which isn't counted. It would lie under the less positive charges for a Fermi level below 0.60 eV.", "In HSE06 the host traps a hole by itself, 0.17 eV from the band's edge, so a further one that a defect holds no more than 0.05 eV deeper isn't counted."]}, "run_times": ["search of many r²SCAN relaxations, four at a time, in the small cell, 16 runs (71 to 72 atoms): 894 to 3,264 s each on 16 vCPUs (AMD EPYC, Intel Xeon).", "r²SCAN relaxation, in the main cell, 84 runs: 39 to 456 s each on 8 vCPUs (AMD EPYC, Intel Xeon).", "HSE06 band edges, in the primitive cell (12 atoms): 15 s on 32 vCPUs (AMD EPYC).", "r²SCAN band edges, in the primitive cell, 2 runs (12 atoms): 4 to 33 s each on 32 vCPUs (AMD EPYC).", "HSE06 relaxation, in the main cell, 57 runs: 6 to 37 s each on one H100.", "r²SCAN relaxation, in the large cell, 6 runs: 4 to 8 s each on one H100.", "PBE0 relaxation, in the main cell, 6 runs: 5 to 7 s each on one H100.", "PBE0 band edges, in the primitive cell (12 atoms): 13 s on 32 vCPUs (AMD EPYC)."]}